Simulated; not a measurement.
{"formula": "In2SbP", "space_group": "P-4m2", "property": "Raman spectrum", "method": {"name": "harmonic modes at Γ, from force constants by displacements in r²SCAN+rVV10, and Born charges and Raman tensors by perturbation theory in r²SCAN, with Placzek's formula for a powder's areas at 532 nm and 300 K, off resonance", "program": "The DFT code, with our own scripts for the modes, their symmetries and their areas", "known_error": "In our tests on 40 insulators, half of 110 measured Raman lines were met within 1.4%, and nine in ten within 7%."}, "notes": ["Strongest means of largest area. Widths aren't calculated, and a narrow line may stand taller.", "Only a few kinds of bond are examined in naming a mode's motion, so it may also stretch others.", "Stability away from Γ wasn't calculated."], "caution": "Some of these results are doubtful; see the notes after them.", "structure": {"cell": {"a": 4.38, "c": 6.221}, "sites": [["In", "2g", 0, 0.5, 0.2748], ["Sb", "1a", 0, 0, 0], ["P", "1c", 0.5, 0.5, 0.5]], "relaxed_in": "r²SCAN+rVV10", "starting_structure": "a calculated one from the Open Quantum Materials Database"}, "values": {"lines_allowed_by_symmetry": 6, "strongest_line_cm-1": null, "strongest_line_percent_of_area": null, "strongest_line_efficiency_1e-9_per_cm_per_sr": null, "total_efficiency_1e-9_per_cm_per_sr": null, "lines": [{"frequency_cm-1": 50, "symmetry": "E", "area_percent_of_strongest": null, "kinetic_energy_and_motion": "In 74%, Sb 17%"}, {"frequency_cm-1": 163, "symmetry": "A1", "area_percent_of_strongest": null, "kinetic_energy_and_motion": "In 100%"}, {"frequency_cm-1": 177, "symmetry": "B2", "area_percent_of_strongest": null, "kinetic_energy_and_motion": "Sb 68%, In 30%; stretches In–Sb"}, {"frequency_cm-1": 186, "symmetry": "E", "area_percent_of_strongest": null, "kinetic_energy_and_motion": "Sb 51%, In 49%; stretches In–Sb"}, {"frequency_cm-1": 283, "symmetry": "E", "area_percent_of_strongest": null, "kinetic_energy_and_motion": "P 83%, In 16%; stretches In–P"}, {"frequency_cm-1": 284, "symmetry": "B2", "area_percent_of_strongest": null, "kinetic_energy_and_motion": "P 90%; stretches In–P"}], "optical_modes_by_where_symmetry_allows_them": {"Raman": "A1", "Raman and infrared": "2B2 + 3E"}, "mean_electronic_permittivity": null}, "ground_state": {"method": "r²SCAN+rVV10", "program": "dft", "energy_above_hull_meV_per_atom": 51, "magnetic_order": "none"}, "notes_on_the_results": {"notes": ["Those differ slightly, which adds to the error of any difference between the runs, and can by itself fail a check.", "In r²SCAN+rVV10 the crystal has almost no gap, so any laser would be in resonance.", "In r²SCAN+rVV10 the gap is only 0.10 eV, just under our limit of 0.1 eV, below which the response to a field may not be converged.", "In r²SCAN+rVV10 the least direct gap is only 0.10 eV, under our limit of 0.7 eV, below which a response of third order depends strongly on the gap, and may not be converged. So the lines' areas, the permittivity and any longitudinal frequency are unsettled, and nothing that rests on them counts as a value.", "Its lines under 50 cm⁻¹ aren't counted among the strongest, in the shares or in the efficiencies. They lie close to the laser's own line, and their areas go nearly as the inverse square of an unsure frequency. As calculated, and in percent of the strongest line above 50 cm⁻¹, the area is 7 at 50 cm⁻¹.", "By the unsettled areas, the line of largest area above 50 cm⁻¹, at 163 cm⁻¹ and of symmetry A1, has an efficiency of 276493 × 10⁻⁹ per cm and steradian, and 56% of the area of all the transverse lines above 50 cm⁻¹. Together, they have 493933 × 10⁻⁹ per cm and steradian.", "In the vibration at 163 cm⁻¹, with the largest move of an atom taken as 0.1 Å, the first-order changes of length include +0.05 Å for In–P (2.60 Å long) and −0.06 Å for In–Sb (2.78 Å long).", "With a least direct gap of only 0.10 eV in r²SCAN+rVV10, the Raman strengths are rough, and in our test a gap of 1.2 eV gave ZnO the wrong strongest line. They grow fast as a gap narrows, so any error in the gap shows in them, and a laser of 2.33 eV that is near the real gap, or above it, gives other strengths, by resonance.", "Polar modes are given at their transverse frequencies, with only the Raman area that is scattered within about 15 cm⁻¹ of those. Their longitudinal and oblique waves scatter at other frequencies, up to 302 cm⁻¹, and are left out of the lines, the total and the shares.", "Spin–orbit coupling, which this spectrum leaves out, closes the crystal's calculated gap, and if it closes the real one these values don't hold.", "The remaining notes are on the crystal's structure and ground state.", "In r²SCAN+rVV10, a gap as narrow as this crystal's is often half the real one, or less."]}, "run_times": {"this_property": ["r²SCAN+rVV10 finite-difference Γ-point phonons with their ground state (4 atoms, 1,694 k-points): 1.7 min on 16 vCPUs (AMD EPYC).", "r²SCAN+rVV10 finite-difference Γ-point phonons with their ground state (4 atoms, 288 k-points): 22 s on 16 vCPUs (AMD EPYC).", "r²SCAN DFPT permittivity and Born charges with their ground state (4 atoms, 288 k-points, 6,292-point k-mesh for the density and further k-points of its own for the field's response): 3.2 min on 4 vCPUs (AMD EPYC).", "r²SCAN DFPT Raman tensors and χ⁽²⁾ with their ground state (4 atoms, 144 k-points, 3,240-point k-mesh for the density and further k-points of its own for the field's response): 1.9 min on 16 vCPUs (AMD EPYC).", "Together these used 76 vCPU-minutes."]}}